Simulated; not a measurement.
{"formula": "CuC10N2H6I4Cl2", "space_group": "P-1", "property": "Bader charges", "method": {"name": "r²SCAN+rVV10, with Bader's analysis of the density", "program": "our DFT code", "known_error": "In our tests on over 100 crystals, our DFT code's and VASP's mean charges of an element differed by 0.01 e in the median, and by about 0.3 e at most, in perchlorates, where our DFT code's match a calculation with all the electrons."}, "notes": ["Sites are numbered by element in the order of the structure's list, and are given only where an element's atoms differ by 0.05 e or more.", "A Bader charge is not an oxidation state: in a salt it's usually smaller, and in an alloy it also counts how the atoms share the space.", "Our own script averages the atoms' charges, and gives any maximum of the density on a bond between two like atoms of a non-metal or metalloid to those atoms.", "The values leave out spin–orbit coupling.", "The remaining notes are on the crystal's structure and ground state.", "Without a U, the gap in r²SCAN+rVV10 of a compound with moments on an open d shell can be several times too narrow.", "r²SCAN+rVV10 can choose the wrong magnetic order, or give one to a crystal that really has none."], "caution": "The crystal's structure or ground state is in some doubt; see the notes after the results.", "structure": {"cell": {"a": 6.587, "b": 8.393, "c": 8.775, "alpha": 70.28, "beta": 72.81, "gamma": 88.94}, "sites": [["Cu", "1a", 0, 0, 0], ["C", "2i", 0.065, 0.3949, 0.1807], ["C", "2i", 0.1015, 0.2761, 0.0999], ["C", "2i", 0.1382, 0.6056, 0.7125], ["C", "2i", 0.2513, 0.8346, 0.7817], ["C", "2i", 0.2983, 0.7231, 0.693], ["N", "2i", 0.0539, 0.8345, 0.8825], ["H", "2i", 0.1687, 0.5148, 0.647], ["H", "2i", 0.1923, 0.4858, 0.1621], ["H", "2i", 0.3708, 0.9269, 0.7727], ["I", "2i", 0.407, 0.257, 0.9483], ["I", "2i", 0.3918, 0.2589, 0.4691], ["Cl", "2i", 0.0849, 0.811, 0.2268]], "relaxed_in": "r²SCAN+rVV10", "starting_structure": "a measured one from the Crystallography Open Database"}, "values": {"mean_charges_e": {"Cu": 1.01, "C": 0.14, "N": -1.31, "H": 0.11, "I": 0.2, "Cl": -0.63}, "charges_of_unlike_sites_e": {"C1": 0.03, "C2": 0.34, "C3": 0.02, "C4": 0.55, "C5": -0.23}, "mean_basin_volumes_Å3": {"Cu": 11.9, "C": 10.4, "N": 11.8, "H": 6.1, "I": 43.5, "Cl": 33.2}}, "ground_state": {"method": "r²SCAN+rVV10", "program": "our DFT code", "energy_above_hull_meV_per_atom": 318, "magnetic_order": "ferromagnetic", "kind_of_order_is_decided_in_this_method": false}, "notes_on_the_results": {"notes": ["The basins leave out 4% of the cell, where the density is under 0.001 electrons per bohr³.", "The remaining notes are on the crystal's structure and ground state.", "The magnetic order is undecided, since the lowest states are too close to rank with confidence.", "The gap depends on the order: in r²SCAN+rVV10 and on the same k-points, another state, with opposed spins and no net moment, has a gap that is 0.08 eV wider."]}, "run_times": {"this_property": ["Our DFT code, r²SCAN+rVV10 single point with Bader charges (25 atoms, 96 k-points, spin-polarised): 85 s on 16 vCPUs (AMD EPYC)."]}}